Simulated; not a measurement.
{"formula": "K2La2PaS6", "space_group": "C2/m", "property": "refractive index and optical absorption", "method": {"name": "r²SCAN+rVV10 by independent particles, moved to HSE06's gap, without excitons, local fields, phonons or spin–orbit coupling", "program": "dft", "known_error": "We have no test on magnets, and in our tests on 54 other crystals with direct gaps over 1.2 eV, it missed the refractive index measured below the gap by 3% on average."}, "notes": ["Spin–orbit coupling, which is left out, splits a partly filled f shell, and may change the gap and this spectrum markedly.", "The onsets share the error of HSE06's gap. We have no test on such magnets, and in our tests on four magnetic dioxides of actinides HSE06 missed the measured gap by 0.3 eV on average.", "Coordinates of k are in the reciprocal axes of the conventional cell.", "The remaining notes are on the crystal's structure and ground state.", "Few compounds of Pa have been made, so a missing competing phase is likelier than usual.", "A partly filled 5f shell has several states in r²SCAN, and a calculation can end in one that is up to 0.1 eV per atom above the lowest, with another gap and another ranking of the magnetic orders.", "r²SCAN puts the filled 5f levels of protactinium too high and the empty ones too low, so the real gap may be much wider than r²SCAN's.", "With spin–orbit coupling a gap in r²SCAN+rVV10 is usually too narrow, so it needn't be nearer the real one than the gap without.", "r²SCAN+rVV10 can choose the wrong magnetic order, or give one to a crystal that really has none."], "caution": "The crystal's structure or ground state is in some doubt; see the notes after the results.", "structure": {"cell": {"a": 7.325, "b": 12.548, "c": 7.701, "beta": 108.51}, "sites": [["K", "4g", 0, 0.1698, 0], ["La", "4h", 0, 0.3349, 0.5], ["Pa", "2c", 0, 0, 0.5], ["S", "4i", 0.2446, 0, 0.2961], ["S", "8j", 0.2257, 0.1611, 0.7029]], "relaxed_in": "r²SCAN+rVV10", "starting_structure": "a calculated one from the Alexandria database"}, "values": {"refractive_index_at_long_wavelengths": 2.1, "electronic_permittivity": 4.43, "refractive_index_at_589_nm": 2.51, "refractive_index_at_589_nm_by_polarisation": {"perpendicular to the ab plane": 2.07, "along a": 2.69, "along b": 2.74}, "birefringence_at_long_wavelengths": 0.193, "birefringence_at_589_nm": 0.664, "abbe_number": null, "onset_of_direct_absorption_at_1_per_μm_eV": 2.05, "onset_above_band_gap_eV": 0.03, "onset_of_direct_absorption_at_10_per_μm_eV": 2.14, "direct_absorption_at_589_nm_per_μm": 5.5, "efficiency_of_an_ideal_solar_cell_0.5_μm_thick_by_direct_absorption_percent": 18.0}, "ground_state": {"method": "r²SCAN+rVV10", "program": "dft", "energy_above_hull_meV_per_atom": 57, "magnetic_order": "ferromagnetic", "kind_of_order_is_decided_in_this_method": false}, "notes_on_the_results": {"notes": ["Every transition is moved up by 1.24 eV, which makes the least direct gap 2.03 eV, as in HSE06. That is also its band gap, to within 0.02 eV.", "The transition across r²SCAN+rVV10's least direct gap, at the zone-boundary point k = (0, 1, 0), is weak: its Kane energy 2|p|²/m is 0.05 eV, as a mean over polarisations. The first transition at that point whose mean Kane energy is 1 eV or more lies 2.62 eV higher.", "The polarisations' onsets lie close together: their spread, from where one reaches 1 per μm to where all do, is 0.08 eV.", "Up to 9 eV, the mean ε₂, smoothed by 0.1 eV, has peaks of 1.2 at 2.2 eV, 5.5 at 5.5 eV and 6.4 at 8.0 eV.", "Light of 589 nm lies above the direct gap, so the index there is the real part of a complex one, which we haven't tested and which can change fast with the wavelength. The mean index doesn't rise from 656 nm to 486, where it is 2.25 and 2.13, so it has no Abbe number.", "Sunlight (AM1.5G) offers 14.1 mA/cm² above the band gap of 2.02 eV, of which a film 500 nm thick on a mirror, with no reflection at its front, absorbs 11.4. With only the radiative loss of a perfect absorber with that gap, a film's efficiency would be 18.0%. That is as uncertain as the absorption near the edge.", "The shift exceeds the gap that it corrects, so the strength of the absorption near the edge is uncertain. Where that absorption is strong, the index is uncertain too, even at long wavelengths. In a magnet one shift for all transitions is crude, and those within an ion's own shell, which colour many such crystals, are missing. With Pa, spin–orbit coupling could lower the edge by anything from almost nothing to about 1.2 eV, and no value from this spectrum is corrected for that. If p, d or f levels of Pa form a band edge, spin–orbit coupling mixes them, which can brighten a weak or forbidden transition, though not one that parity forbids. r²SCAN+rVV10 misplaces the f levels of La and Pa, so the transitions from or to them are unreliable.", "The remaining notes are on the crystal's structure and ground state.", "The ground state's moments on protactinium are the spins alone, without the orbital moments that spin–orbit coupling brings. The real moments on protactinium, and their order, may be quite different, or they may vanish.", "The magnetic order is undecided, since the lowest states are too close to rank with confidence."]}, "run_times": {"this_property": ["HSE06 single point with band energies, 2 runs (11 atoms, 3×3×3 k-mesh, bands at 7 k-points, spin-polarised): 2.1 to 6.2 min each on 16 vCPUs.", "PBEsol+U single point, 2 runs (11 atoms, 8 k-points, spin-polarised): 15 s to 4.2 min each on 4 vCPUs (Intel Xeon).", "PBEsol+U search for the lowest filling of the orbitals (11 atoms, 8 k-points, spin-polarised, light settings): 27 s on 4 vCPUs (Intel Xeon).", "r²SCAN+rVV10 single point with independent-particle optics, 2 runs (11 atoms, 120 k-points, spin-polarised): 56 s (1 k-point for the optics, 54 empty bands) and 7.4 min (95 empty bands, k·p interpolation between the k-points) on 16 vCPUs (Intel Xeon).", "Together these used 4.8 vCPU-hours."]}}